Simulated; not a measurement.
{"formula": "SrHAt", "space_group": "P4/nmm", "property": "spin–orbit splittings at the band edges", "method": {"name": "r²SCAN with spin–orbit coupling", "program": "dft", "known_error": "In our tests on 11 semiconductors with no atom heavier than tellurium, r²SCAN's split-off energies were typically 5% under the measured ones (in Carrier and Wei, arXiv:cond-mat/0403409), while its gaps are usually too narrow, and its spin splittings have had only one test against measurement (Sakano et al., arXiv:1205.3005)."}, "notes": ["The bands, and so the gap, were made self-consistent with spin–orbit coupling, with no atom moved.", "The crystal has an inversion, which with time reversal keeps every level twofold, so no band's spins are split.", "Coordinates of k are in the reciprocal axes of the conventional cell.", "The remaining notes are on the crystal's structure and ground state.", "Nearly all the compounds of At from which the hull is built are copies of like elements' compounds, so a missing competing phase is likelier than usual.", "Spin–orbit coupling, left out unless a result names it, is strong in At. In our r²SCAN tests it raised four astatides' formation energies by 0.2 eV per At atom, lowered KAtF₄'s by as much, and narrowed the astatides' gaps by up to 0.9 eV.", "The gap in r²SCAN+rVV10 is typically 20 to 30% too narrow, by our tests.", "With spin–orbit coupling a gap in r²SCAN+rVV10 is usually too narrow, so it needn't be nearer the real one than the gap without."], "structure": {"origin_choice": 2, "cell": {"a": 4.338, "c": 8.863}, "sites": [["Sr", "2c", 0.25, 0.25, 0.1434], ["H", "2a", 0.75, 0.25, 0], ["At", "2c", 0.25, 0.25, 0.6717]], "relaxed_in": "r²SCAN+rVV10", "starting_structure": "a guess, made by putting other elements into another crystal's structure, with its cell estimated from like compounds, by learned potentials and a fit to DFT's volumes"}, "values": {"r²SCAN_gap_without_the_coupling_eV": 3.3, "r²SCAN_gap_with_the_coupling_eV": 2.67, "valence_top_at": "Z", "conduction_bottom_at": "near k = (0.5, 0.49, 0)", "valence_spin_splitting_meV": 0, "valence_spin_splitting_coefficient_α_eV_Å": 0, "conduction_spin_splitting_meV": 0, "conduction_spin_splitting_coefficient_α_eV_Å": 0}, "ground_state": {"method": "r²SCAN+rVV10", "program": "dft", "energy_above_hull_meV_per_atom": 0, "magnetic_order": "none"}, "notes_on_the_results": {"notes": ["Without the coupling, neither edge is a threefold level that lies clear of the other bands, so no split-off energy is given."]}, "run_times": {"this_property": ["r²SCAN single point, 2 runs (6 atoms): 6 s (64 k-points) and 13 s (216 k-points) on 4 vCPUs (Intel Xeon).", "r²SCAN single point with band energies, 2 runs (6 atoms, 64 k-points): 5 s (bands at 20 k-points) and 12 s (bands at 59 k-points) on 4 vCPUs.", "r²SCAN+SOC single point with band energies (6 atoms, 64 k-points, with a search for the band edges over many further k-points): 59 s on 16 vCPUs (Intel Xeon).", "Together these used 18 vCPU-minutes."]}}